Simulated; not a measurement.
{"formula": "Hf6SnBi", "space_group": "Pm-3", "property": "relaxed structure and formation energy", "method": {"name": "r²SCAN", "program": "our DFT code", "known_error": "On alloys and other crystals with few anions or none in our tests, it missed measured formation enthalpies by 0.05 eV per atom and volumes by 1.5% on average. Its competing phases and elements may have used any of our builds. Put on one zero, their energies agreed within 0.13 meV per atom in nine of ten, but about one magnetic run in fifty ended in another state."}, "notes": ["A learned potential took the relaxation's first steps, and DFT finished it. No distortion of lower symmetry was looked for, except any that an order of spins or orbitals brings, so the crystal may be unstable against one.", "The values with spin–orbit coupling rest on a further run, with no atom moved. All the others leave it out. In our tests on six compounds, our DFT code and VASP differed by 0.01 eV per atom on average in the coupling's effect on the formation energy.", "The hull is built from a list of measured and predicted phases of these elements, in the same method. Most of those were relaxed by a learned potential and then loosely by DFT, which in a few left the potential's cell as it was.", "In our tests the cohesive energies of 22 transition metals missed by 0.4 eV per atom on average, and a compound carries its elements' errors in proportion.", "Without spin–orbit coupling, which lowers free atoms of Tl, Pb, Bi and Po, the cohesive energy is too high.", "The states at the Fermi level are averaged over about 0.1 eV.", "The formation energy is relative to hcp Hf, grey Sn and rhombohedral Bi.", "Our list of phases has no other structure of this formula, so none was compared.", "r²SCAN puts grey tin, the reference for Sn, about 0.1 eV per atom too far below white tin, the metal (against the real difference in Mehl et al., arXiv:2010.07168). So a metal's formation energy can be about 0.1 eV too high for each Sn atom, as our fit to measured intermetallics also finds, with a wide scatter. That changes its energy above the hull only where elemental Sn is a competing phase."], "structure": {"cell": {"a": 5.598}, "sites": [["Hf", "6f", 0.2476, 0, 0.5], ["Sn", "1a", 0, 0, 0], ["Bi", "1b", 0.5, 0.5, 0.5]], "relaxed_in": "r²SCAN", "before_relaxation": {"source": "a calculated one from the Alexandria database", "space_group": "R-3", "cell": {"a": 7.857, "c": 10.001}, "sites": [["Hf", "18f", 0.0013, 0.2443, 0.7512], ["Sn", "3a", 0, 0, 0], ["Bi", "3b", 0, 0, 0.5]]}}, "values": {"formation_energy_eV_per_atom": -0.149, "energy_above_hull_meV_per_atom": 75, "cohesive_energy_eV_per_atom": 5.61, "band_gap_eV": 0.0, "states_at_fermi_level_per_eV_per_atom": 1.2, "unenhanced_sommerfeld_coefficient_mJ_per_K2_per_mol_of_atoms": 2.83, "density_g_per_cm3": 13.24, "volume_Å3_per_atom": 21.93, "magnetic_order": "none", "formation_energy_with_spin_orbit_eV_per_atom": -0.132, "band_gap_with_spin_orbit_eV": 0.0, "states_at_fermi_level_with_spin_orbit_per_eV_per_atom": 1.21, "dimensions_of_bonding": 3, "is_polar": false, "nearest_neighbours_Å": {"Hf–Hf": 2.77, "Hf–Sn": 3.12, "Hf–Bi": 3.14}, "neighbours": {"Hf": "10 Hf (1 at 2.77, 1 at 2.83 and 8 at 3.43 Å), 2 Sn at 3.12 Å and 2 Bi at 3.14 Å", "Sn": "12 Hf at 3.12 Å [icosahedron]", "Bi": "12 Hf at 3.14 Å [icosahedron]"}, "lowest_mixture_of_other_formulas": [{"formula": "Hf2Bi", "space_group": "C2/m", "share_of_atoms": 0.375, "formation_energy_eV_per_atom": -0.212, "structure_is_from": "the Materials Project"}, {"formula": "Hf5Sn3", "space_group": "P6_3/mcm", "share_of_atoms": 0.333, "formation_energy_eV_per_atom": -0.433, "structure_is_from": "the Materials Project"}, {"formula": "Hf", "share_of_atoms": 0.292}], "energy_above_that_mixture_meV_per_atom": 75}, "notes_on_the_results": {"notes": ["The crystal's relaxation began in space group R-3 with 8 atoms in the primitive cell, and ended within 0.03 Å of the higher symmetry of space group Pm-3.", "No lower state came from starting with parallel or opposed spins."]}, "run_times": {"relaxation_and_ground_state": ["The learned potential PET-MAD, first guess at the structure, which DFT may not use (8 atoms): 10 s on 4 vCPUs (AMD EPYC).", "Our DFT code, r²SCAN single point, 8 runs (8 atoms): from 17 s (196 k-points, light settings) to 59 s (196 k-points, spin-polarised, light settings) on 4 vCPUs (Intel Xeon), summing to 4.2 min.", "Our DFT code, r²SCAN single point, 8 runs (spin-polarised, light settings): from 13 s (16 atoms, 98 k-points) to 1.8 min (16 atoms, 128 k-points) on 16 vCPUs (Intel Xeon), summing to 4.7 min.", "Our DFT code, r²SCAN relaxation, 2 runs (8 atoms): 27 s (500 k-points, 4 steps) and 29 s (250 k-points, 10 steps) on 16 vCPUs (Intel Xeon).", "Our DFT code, r²SCAN single point with band energies (8 atoms, 250 k-points, bands at 246 k-points): 23 s on 16 vCPUs (Intel Xeon).", "Our DFT code, r²SCAN single point with density of states (8 atoms, 108 k-points, 864-point k-mesh for the density of states): 11 s on 16 vCPUs (Intel Xeon).", "Our DFT code, r²SCAN+SOC single point with density of states (8 atoms, 108 k-points, 864-point k-mesh for the density of states): 16 s on 16 vCPUs (AMD EPYC).", "Together these used 2.0 vCPU-hours."]}}